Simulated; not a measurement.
{"formula": "Y3Pt4Ge2", "space_group": "C2/m", "property": "plasma frequency and Fermi velocity", "method": {"name": "r²SCAN", "program": "The DFT code and BoltzTraP2 26.3.1", "known_error": "In our tests on 28 metals, its plasma frequencies missed the measured ones by 13% in the median and were mostly too high, most of all in the magnets Fe and FeSn, at 1.7 and 2.6 times the measured."}, "notes": ["BoltzTraP2 interpolated the bands from 2466 irreducible k-points. The sums over the Fermi surface are at 300 K, without spin–orbit coupling. The plasma frequency is Drude's, unscreened. All electrons are taken to have one mean free path λ, which isn't calculated. Correlations that make electrons heavier are left out."], "values": {"plasma_frequency_eV": 3.77, "rms_fermi_velocity_1e5_m_per_s": 5.0, "resistivity_times_mean_free_path_1e-16_ohm_m2": 18.3, "lowest_plasma_frequency_eV": 2.85, "highest_plasma_frequency_eV": 5.0, "resistivity_times_mean_free_path_along_best_axis_1e-16_ohm_m2": 11.2, "resistivity_times_mean_free_path_along_worst_axis_1e-16_ohm_m2": 29.9}, "structure": {"cell": {"a": 10.41, "b": 4.351, "c": 8.569, "beta": 113.32}, "sites": [["Y", "2a", 0, 0, 0], ["Y", "4i", 0.3601, 0, 0.3101], ["Pt", "4i", 0.0901, 0, 0.4107], ["Pt", "4i", 0.2806, 0, 0.9262], ["Ge", "4i", 0.3431, 0, 0.6757]], "relaxed_in": "r²SCAN", "starting_structure": "a calculated one from the Alexandria database"}, "ground_state": {"method": "r²SCAN", "program": "dft", "energy_above_hull_meV_per_atom": 31, "magnetic_order": "none"}, "notes_on_the_results": {"notes": ["The plasma frequency is 5.00 eV along b, 3.10 at 19° from a and 2.85 at 19° from the normal to the ab plane, with a root mean square of 3.77. On their own k-mesh, these sums have 0.43 states per eV and atom at the Fermi level.", "The resistivity times λ is 11.2 × 10⁻¹⁶ Ω m² along b, 24.6 at 6° from a and 29.9 at 6° from the normal to the ab plane, with a harmonic mean of 18.3."]}, "run_times": {"this_property": ["r²SCAN single point with band energies, 8 runs (9 atoms, 240 k-points): from 10 s (bands at 134 k-points) to 30 s (bands at 1,233 k-points) on 16 vCPUs (AMD EPYC), summing to 2.8 min.", "BoltzTraP2, band interpolation and Boltzmann transport, 4 runs (9 atoms, 6 bands): from 5 s (134 irreducible k-points) to 35 s (2,466 irreducible k-points) on 4 vCPUs (AMD EPYC), summing to 52 s.", "Together these used 48 vCPU-minutes."]}}